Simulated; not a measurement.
{"fragment": "C2H6", "formula": "C2H6", "face": "Ir(111)", "about": "Part of a network of reactions for the thermal atomic layer deposition of Ir on itself. The slab was cut from the crystal at rev-vdW-DF2's lattice (a = 3.859 Å), and is 11.1 Å thick, with its lowest 67% of atoms held. In rev-vdW-DF2's tests of this slab with Cl, CO and an adatom, a finer k-mesh than the energies' moved an energy of adsorption by up to 0.02 eV (1.0%), a wider cell (where the site was the same) by 0.05 eV (2.3%), and more held layers by 0.06 eV (2.9%), where the percentages are of those energies' mean size.", "method": "Plane-wave PAW DFT. rev-vdW-DF2 made the structures and vibrations, from starts that learned potentials proposed, and r²SCAN+rVV10, optB88-vdW and RPBE are single points on those structures. optB88-vdW is close kin to rev-vdW-DF2, so their agreement shows little, and RPBE has no dispersion, so it binds large fragments too weakly. A star marks what is adsorbed. Each fragment is alone in its cell on a clean face, where a film that grows is crowded and rough. Energies are electronic, with no zero-point energy unless they say so. The slab is Ir96, with its lowest 64 atoms held, in a cell of 1.03 nm² by 30 Å, with a dipole correction. Its k-mesh is 2×2 shifted for structures and 3×3 shifted for energies, which are extrapolated from a Gaussian smearing of 0.2 eV. Each energy had a search for lower electronic states. rev-vdW-DF2's also tested for a magnet, and the other methods have spin only where it found one. Free molecules and solids were relaxed in rev-vdW-DF2 too, in cells and meshes of their own, and each method has one cutoff for them and the slab. Atoms count as bonded within 1.22 times the sum of their covalent radii plus 0.1 Å, and hollows of different stacking aren't told apart. Wavenumbers are with the slab held still, so by the reduced mass the stretch of a bond to one of its atoms is too low, by up to about half where that atom is much the lighter.", "search": "The learned potential PET-MAD relaxed 40 starts, which were made by docking it at random sites. It then tried 16 changes to the lowest. Another learned potential relaxed 96 more starts. DFT relaxed 5 of the proposed structures.", "known_errors": ["Against 9 binding energies of H, O and small molecules on Ru, Rh and Ir, derived from measurements, the mean absolute error was 0.33 eV (29% of the mean size) in rev-vdW-DF2, 0.49 (43%) in r²SCAN+rVV10, 0.33 (29%) in optB88-vdW and 0.29 (25%) in RPBE. In rev-vdW-DF2, all of them were too strong. RPBE's error is mostly that of NH₃ and two alkanes, which it binds too weakly or not at all. In rev-vdW-DF2, 7 differences between them of over 0.2 eV (0.61 on average) were 25% off, and 100% had the right sign. So rev-vdW-DF2 missed our pass mark (0.2 eV and 25%, with differences under 50% off and 85% right in sign). Trends between faces are barely tested. No measured case had a halogen, a precursor or a large ligand, or was on Mo or a compound.", "A random 75 early fragments were searched again, about three times as hard and from another seed. In rev-vdW-DF2 that found a state over 0.1 eV lower (3% of a mean formation energy) in 6 of them, by at most 0.8 eV. The larger ones among them had had about 50 to 65 starts on PET-MAD, where later ones have 112."], "adsorption_energy_eV": {"reaction": "C2H6(g) → C2H6*", "rev-vdW-DF2": -0.27, "r²SCAN+rVV10": -0.36, "optB88-vdW": -0.32, "RPBE": 0.22, "range": "0.58 eV, 198% of their mean size (0.09 eV without RPBE)", "signs": "differ, but only by RPBE's"}, "formation_energy_eV": {"reaction": "2 CH4(g) → C2H6* + H2(g)", "rev-vdW-DF2": 0.45, "r²SCAN+rVV10": 0.44, "optB88-vdW": 0.39, "RPBE": 1.05, "range": "0.66 eV, 113% of their mean size (0.06 eV without RPBE)", "signs": "agree"}, "desorption": {"about": "Whole, by detailed balance with an ideal gas, assuming that every collision sticks with no barrier, on 15 sites a nm². It may react sooner. The adsorbate's atoms vibrate harmonically on a rigid slab, with imaginary modes and those under 50 cm⁻¹ raised to that, which understates the entropy of what is loosely bound.", "°C": [200, 300, 400], "rev-vdW-DF2_zero_point_change_on_adsorbing_eV": -0.01, "free_energy_of_adsorption_at_10_Pa_eV": {"rev-vdW-DF2": [0.7, 0.89, 1.08], "r²SCAN+rVV10": [0.6, 0.79, 0.98], "optB88-vdW": [0.64, 0.83, 1.02]}, "log10_rate_constant_per_s": {"rev-vdW-DF2": [11.6, 11.9, 12.2], "r²SCAN+rVV10": [10.6, 11.1, 11.4], "optB88-vdW": [11.0, 11.5, 11.8], "range": [1.0, 0.8, 0.8]}, "unbound_at_this_structure_or_too_weakly_bound_for_a_rate_in": ["RPBE"]}, "in_rev-vdW-DF2": {"bonded": "no bond to the slab", "bonds_to_the_slab_Å": "none, and the nearest contact is 2.39 Å", "own_bonds_Å": {"C1–H2": 1.11, "C1–H3": 1.1, "C1–H4": 1.1, "C1–C5": 1.52, "C5–H6": 1.1, "C5–H7": 1.12, "C5–H8": 1.1}, "bader_charge_e": 0.01, "bader_charges_e": {"C1": 0.03, "H2": -0.02, "H3": -0.0, "H4": 0.0, "C5": 0.03, "H6": 0.0, "H7": -0.03, "H8": -0.0}, "work_function_eV": {"clean": 5.75, "with_it": 5.42}, "largest_move_of_a_slab_atom_Å": 0.01, "wavenumbers_cm-1": "37 46 63 85 110 129 311 777 793 992 1140 1169 1338 1355 1390 1412 1428 1433 2733 2842 2961 2964 3001 3014", "structure_Å": "C1 0.00 0.00 3.44; H2 -0.04 0.74 2.62; H3 0.96 -0.52 3.36; H4 0.00 0.57 4.38; C5 -1.17 -0.96 3.37; H6 -1.14 -1.73 4.15; H7 -1.17 -1.52 2.40; H8 -2.14 -0.44 3.43"}, "run_times": ["a search for a fragment's poses with the learned potential PET-MAD (104 atoms): 131 s on 16 vCPUs (AMD EPYC).", "relaxations with a learned potential, and not DFT (104 atoms): 10 s on one shared H100.", "rev-vdW-DF2 relaxation of a slab, 6 runs (96 to 104 atoms): 58 to 299 s each on 16 vCPUs (AMD EPYC).", "rev-vdW-DF2 single point on a slab, with a search for lower electronic states, 3 runs (96 to 104 atoms): 37 to 456 s each on 16 vCPUs (AMD EPYC).", "r²SCAN+rVV10 single point on a slab, with a search for lower electronic states, 2 runs (96 to 104 atoms): 252 to 276 s each on 16 vCPUs (AMD EPYC).", "optB88-vdW single point on a slab, with a search for lower electronic states, 2 runs (96 to 104 atoms): 70 to 83 s each on 16 vCPUs (AMD EPYC).", "RPBE single point on a slab, with a search for lower electronic states, 2 runs (96 to 104 atoms): 52 to 62 s each on 16 vCPUs (AMD EPYC).", "rev-vdW-DF2 force constants of an adsorbate by finite differences in the DFT code, 2 runs (104 atoms): 647 to 700 s each on 16 vCPUs (AMD EPYC)."]}